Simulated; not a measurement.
{"formula": "Sr2AlNbO6", "space_group": "Fm-3m", "property": "doping limits", "method": {"name": "r²SCAN supercells of the charged native defects, at one k-point, relaxed in VASP, given their energies by single points in our DFT code, corrected for their size, and set against HSE06's band edges", "program": "VASP 6.6.1 for the supercells' structures, with our DFT code for their energies, our DFT code for the band edges and the permittivity, and pydefect 0.10.1 for the correction", "known_error": "Where two crystals' limits differed by 0.75 eV or more, the one with the lower value had reached the higher measured carrier density in 26 of 26 p-type pairs, mostly against three oxides, and 36 of 47 n-type ones, and in wide gaps the limits can be too hopeful by 0.7 eV or more. Those tests had VASP's energies for the supercells, and not our DFT code's. The cells weren't relaxed again in our DFT code, which would usually change the energies only slightly."}, "notes": ["A limit is the Fermi level at which the first of these native defects costs nothing, and says nothing of whether a dopant dissolves or is shallow.", "Aligned by the mean electrostatic potential, HSE06's valence-band top lies 0.76 eV below r²SCAN's, and its conduction-band bottom 0.31 eV above r²SCAN's, whose gap is 3.44 eV with the supercell's settings. HSE06 can make a gap this wide too narrow, and both limits too hopeful. In our tests the limits were up to 0.7 eV too hopeful in main-group oxides and nitrides, and the gaps fell shortest in salts, while those of titanates and a tantalate were about right. The chemical potentials are bounded by the crystal's competing phases, calculated in our DFT code with r²SCAN at 0 K, and by O₂ at 1000 K and 1 bar, with free energies from CODATA and the NIST-JANAF tables. Any lower form of its own formula is ignored.", "The remaining notes are on the crystal's structure and ground state.", "In a wide-gap oxide of Ti, V, Nb, Ta, Mo or W, the gap in r²SCAN is typically 0 to 15% below the measured edge of absorption, by our tests."], "values": {"host_band_gap_eV": 4.51, "p_type_limit_above_valence_band_eV": 1.05, "n_type_limit_below_conduction_band_eV": 0.11, "growth_for_these_limits": "the best for each doping", "are_only_lower_bounds": true}, "structure": {"cell": {"a": 7.788}, "sites": [["Sr", "8c", 0.25, 0.25, 0.25], ["Al", "4a", 0, 0, 0], ["Nb", "4b", 0.5, 0.5, 0.5], ["O", "24e", 0.2455, 0, 0]], "relaxed_in": "r²SCAN", "starting_structure": "a calculated one from the Materials Cloud three-dimensional crystals database, as copied in the data set Massive Atomic Diversity"}, "ground_state": {"method": "r²SCAN", "program": "our DFT code", "energy_above_hull_meV_per_atom": 0, "magnetic_order": "none"}, "notes_on_the_results": {"notes": ["The limits are from vacancies of Sr, Al, Nb and O; interstitial Sr, Al, Nb and O; the antisites O on Sr, O on Al, O on Nb, Sr on O, Al on O, Al on Sr, Nb on O, Nb on Sr, Nb on Al, Sr on Nb and Al on Nb. Net charges are in brackets, with any spin. With its electrons paired, each is taken at its usual charges, or, if it has none, at growing charges of both signs, up to one that is too great for it, and beyond 4 only as far as its ions' full charges lead. Unpaired electrons are tried where one of those states has a level for them. A listed state needn't be the defect's stable one anywhere in the gap, and at a high charge may include carriers that the host traps beside it. The supercell has 60 atoms, and its images lie 9.5 Å apart. There, at one mean-value k-point, away from Γ, VASP relaxed 111 defect structures with PBEsol, and then, with r²SCAN, each defect's best at each charge that it held. A relaxation stops, often at its first step in the second functional, once it is predicted to gain under 4 meV more in the first or 8 meV in the second, and that gain is counted. One that runs out of steps may have up to 50 meV left. The size correction (after Kumagai and Oba) uses a static permittivity of 26.", "The formation energies and limits are from single points in our DFT code with r²SCAN, at the same k-point, on the structures that VASP relaxed in that functional. The elements' energies are our DFT code's too, as the chemical potentials are. The structures, the spins and the orbitals that decide which states count are VASP's. So are r²SCAN's own gap and band edges above, and the energy by which the perfect crystal traps a carrier, which therefore compares only roughly with the energies here.", "p-type limit: 1.05 eV, counted from the valence-band top into the gap. With the Fermi level there, Nb on Al (2+) costs nothing. This is in the growth that favours p-type doping most, with chemical potentials, counted from the elements at 0 K, of −4.85 eV for Sr, −7.07 eV for Al, −9.58 eV for Nb and −1.10 eV for O, in equilibrium with O₂ gas at 1000 K and 1 bar, solid Sr₃Al₄O₉ (structure by analogy) and solid SrO from the Materials Project. The limit depends on how stable solid Sr₃Al₄O₉ really is, for which only a predicted structure was used.", "In that growth, with the Fermi level at the valence-band top, the formation energies, in the order in which the donors would pin it, are −2.10 eV for Nb on Al (2+), −1.48 eV for the O vacancy (2+), an uncertain amount for Al on O (5+), an uncertain amount for Nb on O (7+), an uncertain amount for Nb on Sr (3+), 1.72 eV for interstitial Al (3+), an uncertain amount for interstitial Nb (5+), 2.71 eV for Sr on O (4+), an uncertain amount for Nb on O (6+, spin 1/2), an uncertain amount for Al on O (4+, spin 1/2), an uncertain amount for interstitial Nb (4+, spin 1/2), 1.68 eV for Nb on Al (+, spin 1/2), an uncertain amount for Nb on O (5+), 1.81 eV for the O vacancy (+, spin 1/2), 3.76 eV for Nb on Sr (2+, spin 1/2), 6.10 eV for Sr on O (3+, spin 1/2), an uncertain amount for Nb on O (4+, spin 1/2), 7.03 eV for Al on O (3+), 4.80 eV for interstitial Sr (2+), 3.17 eV for Al on Sr (+), 6.67 eV for O on Nb (2+, spin 3/2), 13.67 eV for Nb on O (3+), 10.36 eV for Sr on O (2+), 10.87 eV for Al on O (2+, spin 1/2), 6.82 eV for O on Al (+), 14.44 eV for Nb on O (2+, spin 1/2), 7.68 eV for O on Nb (+, spin 1), 8.72 eV for interstitial Sr (+, spin 1/2), 14.50 eV for Al on O (+) and 18.09 eV for Nb on O (+). Where an amount is called uncertain, the potentials at the distant atoms, on which its correction for the supercell's size is aligned, disagree among themselves. Where a defect costs more at a greater charge, by these energies it never takes that charge with the Fermi level in the gap. Nb on Al (2+) has 6 O at 1.96 Å, where Al had 6 O at 1.91 Å.", "n-type limit: 0.11 eV, counted from the conduction-band bottom into the gap. With the Fermi level there, Al on Nb (2−) costs nothing. By HSE06's edges that is too near the edge to tell whether n-type doping is hindered. This is in the growth that favours n-type doping most, with chemical potentials, counted from the elements at 0 K, of −1.42 eV for Sr, −2.12 eV for Al, −0.12 eV for Nb and −4.65 eV for O, in equilibrium with solid SrNbO₃ from the Materials Project, solid Sr₄Nb₂O₉ from the Materials Project and solid SrNb₂O₄ from the Materials Project.", "In that growth, with the Fermi level at the conduction-band bottom, the formation energies, in the order in which the acceptors would pin it, are −0.22 eV for Al on Nb (2−), 0.48 eV for the Al vacancy (3−), 0.46 eV for the Sr vacancy (2−), 2.11 eV for the Nb vacancy (5−), 2.40 eV for Sr on Nb (3−), an uncertain amount for O on Al (5−), 3.89 eV for O on Sr (4−), 4.96 eV for the Nb vacancy (4−, spin 1/2), 5.36 eV for O on Al (4−, spin 1/2), 3.16 eV for interstitial O (2−), 5.25 eV for O on Sr (3−, spin 1/2), 8.93 eV for O on Nb (5−), 6.40 eV for O on Al (3−), 10.36 eV for O on Nb (4−, spin 1/2), 5.73 eV for Sr on Nb (2−, spin 1/2), 3.13 eV for Al on Nb (−, spin 1/2), 6.68 eV for O on Sr (2−), 13.09 eV for O on Nb (3−), 9.92 eV for O on Al (2−, spin 1/2), 5.05 eV for interstitial O (−, spin 1/2), 12.43 eV for Sr on O (2−), 15.32 eV for O on Nb (2−, spin 1/2), 9.26 eV for Nb on O (−), 10.01 eV for Al on O (−), 12.80 eV for O on Al (−) and 18.51 eV for O on Nb (−, spin 1). Where an amount is called uncertain, the potentials at the distant atoms, on which its correction for the supercell's size is aligned, disagree among themselves. For a lower form of O on Al (5−) and O on Nb (7−) there is only a rough estimate from PBEsol, by which each would pin the Fermi level later. Al on Nb (2−) has 6 O at 1.95 Å, where Nb had 6 O at 1.98 Å.", "O on Sr (2+), O on Sr (+), O on Al (3+), O on Al (2+) and O on Nb (3+) are left out, since each doesn't hold that charge here, and takes electrons from the valence band or from distant atoms. Sr on O (4−), Sr on O (−), Sr on O (3−), Al on O (3−), Al on O (2−), Nb on O (3−) and Nb on O (2−) are left out, since each doesn't hold that charge here, and gives electrons to the conduction band or to distant atoms. Whether a defect holds a charge was tested only in PBEsol or r²SCAN, so a state that is left out might be held with the Fermi level between r²SCAN's band edge and HSE06's. The n-type limit lies beyond r²SCAN's own band edge, so such a state could pin the Fermi level sooner. A hole or an electron in a wide orbital that is made of a band's own states is taken to move with that band's edge from r²SCAN to HSE06. The formation energies above include that change, which is 0.62 eV for Sr on O (2−).", "A self-trapped electron in the perfect crystal, which isn't counted here, costs nothing with the Fermi level 0.37 eV below the conduction-band bottom, by VASP, so it may pin the Fermi level there first."]}, "run_times": {"this_property": ["Our DFT code, r²SCAN single point (10 atoms, 4×4×4 k-mesh): 4 s on 4 vCPUs (Intel Xeon 6975P-C).", "Our DFT code, HSE06 single point (10 atoms, 4×4×4 k-mesh): 8 s on 16 vCPUs (Intel Xeon).", "Our DFT code, r²SCAN single point with band energies (10 atoms, 6×6×6 k-mesh, bands at 4 k-points): 6 s on 4 vCPUs (Intel Xeon 6975P-C).", "Our DFT code, r²SCAN DFPT Γ-point phonons, permittivity and Born charges with their ground state (10 atoms, 4×4×4 k-mesh, further k-points of its own for the field's response): 24 s on 4 vCPUs (AMD EPYC).", "pydefect, finite-size charge corrections, 170 runs: 1 to 5 s each on 4 vCPUs, summing to 6.5 min.", "Our DFT code, r²SCAN single point, 57 runs (1 k-point): from 11 s (60 atoms) to 44 s (59 atoms, charged cell) on 4 vCPUs (Intel Xeon), summing to 24 min.", "Its runs, timed or not, include those on the perfect crystal, and any on an element, but not those behind its hull of competing phases."]}}